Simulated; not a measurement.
{"formula": "FrAtBr2", "space_group": "R-3m", "property": "effective masses", "method": {"name": "r²SCAN+rVV10 without spin–orbit coupling or phonons, as the bare bands' conductivity masses, averaged over each edge's carriers at 300 K", "program": "The DFT code and BoltzTraP2 26.3.1", "known_error": "Without spin–orbit coupling, masses in compounds of Tl, Pb, Bi, Po or At can be far off, and in our tests on two lead chalcogenides were about four times the measured ones or more."}, "notes": ["A carrier's mass is the harmonic mean over directions.", "The distance to the next band is the least at one k-point, among the states within 0.1 eV of the edge.", "Spin–orbit coupling on its heavy atoms can change the masses markedly.", "Coordinates of k are in the reciprocal axes of the conventional cell.", "The remaining notes are on the crystal's structure and ground state.", "Nearly all the compounds of At and Fr from which the hull is built are copies of like elements' compounds, so a missing competing phase is likelier than usual.", "Spin–orbit coupling, left out unless a result names it, is strong in At. In our r²SCAN tests it raised four astatides' formation energies by 0.2 eV per At atom, lowered KAtF₄'s by as much, and narrowed the astatides' gaps by up to 0.9 eV.", "The gap of a halide in r²SCAN+rVV10 is typically 25 to 35% too narrow, by our tests.", "With spin–orbit coupling a gap in r²SCAN+rVV10 is usually too narrow, so it needn't be nearer the real one than the gap without."], "values": {"electron_mass_mₑ": 0.71, "electron_masses_by_direction_mₑ": {"in the ab plane": 2.1, "along c": 0.31}, "electron_density_of_states_mass_mₑ": 1.5, "effective_density_of_conduction_states_at_300_K_per_cm3": 4.8e+19, "conduction_bottom_at": "near k = (0, 0, 0.61)", "distance_to_the_next_conduction_band_eV": 2.93, "hole_mass_mₑ": 1.4, "hole_masses_by_direction_mₑ": {"in the ab plane": 2.0, "along c": 0.84}, "hole_density_of_states_mass_mₑ": 3.5, "effective_density_of_valence_states_at_300_K_per_cm3": 1.6e+20, "valence_top_at": "zone-boundary point k = (0, 0.5, 1)", "distance_to_the_next_valence_band_eV": 0.26}, "structure": {"cell": {"a": 6.559, "c": 13.097}, "sites": [["Fr", "3a", 0, 0, 0], ["At", "3b", 0, 0, 0.5], ["Br", "6c", 0, 0, 0.2877]], "relaxed_in": "r²SCAN+rVV10", "starting_structure": "a guess, made by putting other elements into another crystal's structure, with its cell estimated from like compounds, by learned potentials and a fit to DFT's volumes"}, "ground_state": {"method": "r²SCAN+rVV10", "program": "dft", "energy_above_hull_meV_per_atom": 0, "magnetic_order": "none"}, "run_times": {"this_property": ["r²SCAN+rVV10 single point with band energies, 2 runs (4 atoms, 4×4×4 k-mesh): 10 s (bands at 1 k-point) and 14 s (bands at 44 k-points) on 4 vCPUs (Intel Xeon).", "r²SCAN+rVV10 single point with band energies, 5 runs (4 atoms, 4×4×4 k-mesh): from 11 s (bands at 257 k-points) to 15 s (bands at 320 k-points) on 16 vCPUs (Intel Xeon), summing to 67 s.", "BoltzTraP2, band interpolation and Boltzmann transport (4 atoms, 3 bands, 785 irreducible k-points): 34 s on 4 vCPUs (AMD EPYC).", "Together these used 22 vCPU-minutes."]}}